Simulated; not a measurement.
{"material": "amorphous SiO₂/largely crystalline HfO₂ with an oxide layer of 75% Gd and 25% Dy", "family": "dipole layers between amorphous silica and largely crystalline hafnia", "design": {"dopant": "Dy", "codopant": "Gd", "share": 75}, "added_cations_1e14_per_cm2": {"Dy": 1.81, "Gd": 5.44}, "method": "Learned potentials made this structure. NEP89 quenched the two films, and PET-MAD relaxed them, and then, with every mass set to 25 u, melted the middle of the stack at 5000 K, held it at 3200 K for 4.5 ps, cooled it to 1400 K in 9 ps and then to 100 K, and relaxed it. r²SCAN in VASP at 420 eV (PAW, Γ point, dipole correction) then relaxed it for up to 12 steps, towards 0.12 eV/Å. Atoms tagged 0 stayed where the potentials put them, and those tagged 2 moved as one body. A threshold shift is the vacuum step of a blank, which is the same stack with a layer of HfO₂, less this stack's. The learned potential is poor for open 4f shells, so it melted Y in place of Dy, and only the DFT relaxation tells the two apart. There Dy is trivalent, with its 4f electrons held in the core, so their levels are left out of the gap. The learned potential is poor for open 4f shells, so it melted Y in place of Gd, and only the DFT relaxation tells the two apart. There Gd is trivalent, with its 4f electrons held in the core, so their levels are left out of the gap. Our DFT code has no PAW file of Eu, Gd or Yb with 4f in the core, so VASP calculated these cells. The undoped ones are our DFT code's.", "check_against_measurements": "This method missed its check: for six elements, differences between mean shifts were 0.32 V off, where 0.25 was allowed and predicting no change gives 0.44. That supports a large change's direction, and not its size. The other quantities are unchecked. Measured with Dy alone, in other stacks: about −0.25 V from a 1 nm cap, of which an unknown share reached the interface (Van Elshocht et al., Journal of Vacuum Science and Technology B 27, 209, 2009). Measured with Gd alone, in other stacks: about −0.35 V from a cap of unknown dose, though +0.11 V without the gate's silicon overlayer (Caraveo-Frescas et al., Applied Physics Letters, 2012).", "limits": "There is no silicon channel, gate metal or fixed charge, and the layer was put at the interface by hand. The potentials have no explicit long-range electrostatics. PET-MAD's energies favour large dipoles more than r²SCAN's do, so it probably exaggerates differences between layers. The slab's free faces can set its gap. The melt's height is fixed by an assumed volume for each oxide, which the added thickness mostly repeats.", "note": "This is one small glass. Its step scatters from glass to glass by 0.6 to 1.2 V, depending on the layer, so only the mean of many is a prediction. A state's shares are of its weight inside VASP's PAW spheres, and another division would give other shares.", "caution": "Some of these results are doubtful; see the notes after them.", "zero_of_the_shifts": "The blank only adds HfO₂ to HfO₂, which should shift nothing, yet its vacuum step lies 0.26 ± 0.05 V from that of the stack with no layer, for an unknown cause. So the zero of these shifts is unsure by about that much, and those from the blank were mostly more negative than the measured ones.", "threshold_shift_of_all_cells_V": {"mean": -0.475, "standard_error": 0.069, "cells": 128, "mean_from_the_stack_with_no_layer": -0.21}, "r2SCAN": {"vacuum_step_hafnia_less_silica_eV": -0.521, "slab_gap_eV": 4.135, "highest_filled_state_shares": {"O": 0.88, "Si": 0.0, "Hf": 0.1, "Gd": 0.0, "Dy": 0.02}, "lowest_empty_state_shares": {"O": 0.14, "Si": 0.0, "Hf": 0.85, "Gd": 0.01, "Dy": 0.0}, "threshold_shift_V": -1.003, "largest_force_left_eV_per_angstrom": 0.176, "dopants": {"Dy": {"effective_coordination_number": 5.77, "oxygen_bond_angstrom": 2.255, "share_of_its_oxygens_on_Si": 0.08, "share_of_its_oxygens_on_Hf": 0.92}, "Gd": {"effective_coordination_number": 4.76, "oxygen_bond_angstrom": 2.261, "share_of_its_oxygens_on_Si": 0.74, "share_of_its_oxygens_on_Hf": 0.52}}, "Si_O_Si_bridges": 38, "oxygens_on_one_Si": 20, "O_O_bonds": 0}, "structure_from_the_learned_potentials": {"cell_angstrom": [10.5, 10.5, 29.0], "elements": "O Si Si O O O Si O O O O Si O Si Si O Si Si O O O Si Si O O O O O O O O O Si O O O Si Si O O O Si O O O O Si O Si O Si O O O O Si O O Si Si O O Si Si O O Si O Si O O O Hf O O Hf O O Hf O O O Hf Hf Hf O O Hf O O Hf O O Hf O O O Hf O O O O O O Hf Hf O O O O O O O O O O O Hf Hf O O O O O O Hf Hf O O Hf O O Hf Hf Hf O O O O Hf O Hf Hf Hf Gd O O Dy O O O Dy Gd O Gd O O Gd O Gd O O O Gd", "tags": "11011110011110101111101110110111100101000000001100000110011111001001000012212211222112212211122211111112211121121222122111212212221122222111122111111111111111111111", "positions_angstrom": [[1.171, 2.243, 9.428], [1.822, 8.11, 9.28], [0.545, 3.571, 8.719], [1.665, 1.061, 11.804], [0.136, 4.569, 9.966], [2.411, 3.971, 11.114], [5.966, 7.291, 14.699], [4.433, 6.752, 5.132], [5.133, 9.379, 5.628], [8.676, 9.134, 10.247], [4.85, 5.509, 9.384], [7.477, 2.474, 14.756], [5.122, 8.718, 14.533], [8.955, 9.348, 6.768], [8.473, 6.394, 13.141], [5.259, 4.156, 5.188], [9.459, 7.75, 10.547], [2.578, 3.445, 16.484], [3.23, 0.085, 14.726], [4.992, 1.708, 10.074], [0.792, 5.409, 12.692], [8.358, 6.497, 8.022], [3.639, 9.206, 13.94], [9.268, 7.351, 12.088], [4.57, 7.406, 11.338], [4.256, 7.725, 7.569], [8.799, 6.63, 9.569], [5.112, 3.884, 12.53], [6.817, 6.023, 7.946], [7.965, 5.055, 12.37], [0.417, 5.112, 16.26], [7.404, 2.015, 13.203], [5.73, 0.496, 9.377], [9.848, 2.943, 7.744], [9.446, 10.3, 7.982], [2.455, 8.196, 14.383], [4.066, 5.213, 5.566], [4.195, 8.903, 10.987], [5.896, 3.523, 7.598], [5.955, 1.586, 5.673], [10.474, 4.151, 5.455], [6.244, 3.152, 6.052], [1.408, 8.662, 7.805], [2.59, 8.597, 5.565], [10.284, 9.016, 5.843], [8.441, 7.936, 7.342], [0.932, 4.427, 11.458], [9.651, 1.031, 10.471], [6.064, 0.06, 6.286], [7.864, 3.404, 5.866], [1.165, 8.214, 6.272], [2.559, 4.74, 5.118], [1.379, 4.453, 7.621], [7.373, 0.798, 9.481], [3.858, 9.681, 12.392], [1.242, 4.994, 6.07], [0.971, 6.608, 6.101], [2.49, 6.63, 9.122], [0.586, 1.718, 10.862], [8.801, 0.034, 9.474], [5.424, 9.624, 10.202], [6.896, 4.251, 9.995], [9.262, 3.897, 6.53], [3.867, 6.323, 8.359], [2.87, 9.07, 10.029], [5.434, 0.229, 7.786], [4.122, 8.143, 5.971], [0.513, 7.95, 10.204], [6.134, 4.733, 8.659], [9.126, 5.378, 7.172], [7.634, 10.082, 6.129], [3.843, 5.244, 7.165], [5.347, 10.264, 19.776], [5.556, 7.611, 22.065], [5.555, 10.334, 21.872], [1.729, 9.683, 16.151], [9.055, 7.61, 22.064], [7.307, 5.124, 23.826], [0.153, 7.347, 18.438], [7.22, 3.653, 19.581], [9.058, 10.334, 21.872], [0.305, 2.684, 23.876], [9.055, 3.831, 23.453], [9.028, 4.745, 19.69], [0.409, 2.26, 18.212], [3.804, 5.125, 23.827], [9.054, 2.36, 22.064], [4.55, 4.023, 14.518], [3.805, 7.933, 23.878], [7.305, 2.683, 23.882], [9.275, 10.14, 19.718], [0.376, 1.028, 20.186], [10.489, 2.973, 11.856], [9.057, 9.08, 23.455], [0.306, 7.933, 23.878], [0.306, 10.375, 23.829], [1.99, 6.383, 18.427], [2.205, 4.834, 19.736], [2.131, 3.59, 18.044], [0.056, 6.204, 20.173], [3.628, 9.036, 19.81], [7.376, 0.57, 20.089], [8.937, 5.984, 17.932], [0.304, 5.125, 23.827], [2.056, 3.83, 23.453], [7.182, 7.209, 18.185], [9.179, 3.436, 17.791], [9.009, 3.04, 15.023], [7.305, 10.373, 23.829], [3.6, 9.282, 16.997], [2.871, 4.814, 15.584], [9.057, 5.084, 21.869], [7.377, 6.24, 20.132], [2.056, 10.333, 21.872], [5.556, 5.085, 21.87], [5.556, 2.36, 22.066], [9.32, 0.861, 18.158], [5.556, 3.831, 23.453], [7.305, 6.496, 22.353], [0.497, 0.064, 14.942], [3.897, 3.759, 19.826], [0.317, 3.67, 19.757], [2.056, 2.359, 22.064], [7.053, 7.203, 13.427], [3.806, 2.684, 23.879], [3.805, 1.244, 22.355], [9.125, 4.748, 16.124], [7.306, 7.932, 23.88], [2.055, 5.084, 21.87], [2.056, 9.08, 23.454], [0.745, 7.999, 16.595], [0.598, 8.954, 19.574], [0.305, 6.495, 22.352], [5.556, 9.081, 23.455], [0.304, 1.245, 22.354], [2.055, 7.611, 22.062], [3.805, 10.374, 23.83], [8.775, 8.484, 18.666], [3.749, 1.012, 20.284], [2.147, 10.356, 19.751], [5.557, 5.917, 18.148], [7.305, 1.245, 22.355], [3.805, 6.496, 22.352], [5.501, 4.821, 19.826], [1.227, 6.337, 14.705], [1.272, 2.523, 16.107], [6.735, 7.28, 16.123], [3.917, 7.51, 18.32], [6.511, 3.771, 15.099], [4.987, 6.055, 14.268], [3.86, 6.245, 20.269], [7.425, 1.935, 18.133], [3.68, 2.373, 11.679], [5.497, 0.932, 18.2], [8.01, 3.045, 11.484], [3.105, 2.75, 13.754], [5.965, 8.623, 18.77], [5.769, 5.723, 11.74], [1.627, 0.513, 17.863], [4.855, 0.531, 16.218], [4.037, 2.698, 16.243], [6.974, 1.37, 15.87], [9.262, 6.154, 14.524], [1.094, 1.811, 14.045]]}, "structure_after_r2SCAN": {"cell_angstrom": [10.5, 10.5, 29.0], "elements": "O Si Si O O O Si O O O O Si O Si Si O Si Si O O O Si Si O O O O O O O O O Si O O O Si Si O O O Si O O O O Si O Si O Si O O O O Si O O Si Si O O Si Si O O Si O Si O O O Hf O O Hf O O Hf O O O Hf Hf Hf O O Hf O O Hf O O Hf O O O Hf O O O O O O Hf Hf O O O O O O O O O O O Hf Hf O O O O O O Hf Hf O O Hf O O Hf Hf Hf O O O O Hf O Hf Hf Hf Gd O O Dy O O O Dy Gd O Gd O O Gd O Gd O O O Gd", "tags": "11011110011110101111101110110111100101000000001100000110011111001001000012212211222112212211122211111112211121121222122111212212221122222111122111111111111111111111", "positions_angstrom": [[1.197, 2.221, 9.356], [1.845, 8.121, 9.27], [0.545, 3.571, 8.719], [1.716, 0.954, 11.692], [0.109, 4.536, 9.96], [2.428, 3.929, 11.039], [6.003, 7.241, 14.556], [4.433, 6.752, 5.132], [5.133, 9.379, 5.628], [8.673, 9.112, 10.248], [4.847, 5.499, 9.374], [7.576, 2.298, 14.558], [5.178, 8.673, 14.33], [8.955, 9.348, 6.768], [8.537, 6.31, 13.08], [5.259, 4.156, 5.188], [9.496, 7.745, 10.543], [2.698, 3.243, 16.319], [3.208, -0.011, 14.586], [5.055, 1.738, 10.0], [0.773, 5.355, 12.619], [8.358, 6.497, 8.022], [3.677, 9.152, 13.759], [9.337, 7.314, 12.075], [4.592, 7.414, 11.281], [4.256, 7.725, 7.569], [8.848, 6.628, 9.552], [5.163, 3.803, 12.466], [6.817, 6.023, 7.946], [8.044, 4.983, 12.29], [0.521, 4.86, 16.076], [7.39, 1.856, 13.014], [5.784, 0.508, 9.35], [9.848, 2.943, 7.744], [9.446, 10.3, 7.982], [2.539, 8.084, 14.135], [4.066, 5.213, 5.566], [4.261, 8.908, 10.893], [5.896, 3.523, 7.598], [5.955, 1.586, 5.673], [10.474, 4.151, 5.455], [6.244, 3.152, 6.052], [1.408, 8.662, 7.805], [2.59, 8.597, 5.565], [10.284, 9.016, 5.843], [8.441, 7.936, 7.342], [0.95, 4.36, 11.416], [9.697, 0.993, 10.432], [6.064, 0.06, 6.286], [7.864, 3.404, 5.866], [1.165, 8.214, 6.272], [2.559, 4.74, 5.118], [1.379, 4.453, 7.621], [7.418, 0.813, 9.457], [3.926, 9.744, 12.26], [1.242, 4.994, 6.07], [0.971, 6.608, 6.101], [2.482, 6.627, 9.111], [0.646, 1.654, 10.781], [8.818, 0.007, 9.472], [5.511, 9.621, 10.146], [6.91, 4.245, 9.966], [9.262, 3.897, 6.53], [3.867, 6.323, 8.359], [2.941, 9.087, 9.935], [5.434, 0.229, 7.786], [4.122, 8.143, 5.971], [0.546, 8.008, 10.212], [6.134, 4.733, 8.659], [9.126, 5.378, 7.172], [7.634, 10.082, 6.129], [3.843, 5.244, 7.165], [5.462, 9.972, 19.532], [5.681, 7.3, 21.786], [5.679, 10.024, 21.593], [1.791, 9.494, 15.973], [9.18, 7.3, 21.785], [7.432, 4.814, 23.547], [0.261, 7.069, 18.189], [7.345, 3.388, 19.326], [9.183, 10.023, 21.593], [0.43, 2.373, 23.597], [9.18, 3.521, 23.174], [9.144, 4.467, 19.448], [0.518, 2.007, 18.012], [3.929, 4.814, 23.548], [9.178, 2.049, 21.785], [4.661, 3.917, 14.433], [3.929, 7.622, 23.6], [7.43, 2.372, 23.603], [9.407, 9.856, 19.46], [0.503, 0.738, 19.935], [10.557, 2.892, 11.792], [9.182, 8.77, 23.176], [0.431, 7.622, 23.599], [0.431, 10.065, 23.55], [2.103, 6.137, 18.191], [2.346, 4.584, 19.494], [2.24, 3.341, 17.873], [0.166, 5.935, 19.905], [3.741, 8.756, 19.528], [7.506, 0.29, 19.836], [9.032, 5.715, 17.687], [0.429, 4.815, 23.548], [2.181, 3.52, 23.174], [7.295, 6.95, 17.971], [9.305, 3.165, 17.55], [9.146, 2.825, 14.734], [7.43, 10.063, 23.55], [3.674, 9.013, 16.742], [3.017, 4.679, 15.533], [9.182, 4.774, 21.59], [7.491, 5.958, 19.884], [2.181, 10.023, 21.593], [5.681, 4.774, 21.591], [5.681, 2.049, 21.787], [9.456, 0.592, 17.926], [5.681, 3.521, 23.174], [7.43, 6.185, 22.074], [0.498, -0.151, 14.815], [4.03, 3.491, 19.579], [0.411, 3.402, 19.535], [2.181, 2.049, 21.785], [7.109, 7.134, 13.315], [3.93, 2.373, 23.6], [3.93, 0.934, 22.076], [9.238, 4.492, 15.923], [7.431, 7.622, 23.601], [2.179, 4.774, 21.591], [2.18, 8.77, 23.175], [0.85, 7.77, 16.367], [0.721, 8.692, 19.276], [0.429, 6.184, 22.073], [5.681, 8.771, 23.176], [0.429, 0.934, 22.074], [2.18, 7.301, 21.783], [3.93, 10.064, 23.551], [8.893, 8.202, 18.438], [3.869, 0.718, 20.016], [2.275, 10.07, 19.498], [5.696, 5.639, 17.884], [7.429, 0.935, 22.076], [3.93, 6.185, 22.073], [5.626, 4.542, 19.56], [1.356, 6.205, 14.604], [1.385, 2.322, 15.959], [6.748, 7.231, 15.977], [4.04, 7.234, 18.045], [6.651, 3.615, 14.957], [5.048, 5.97, 14.155], [3.989, 5.959, 19.995], [7.557, 1.66, 17.923], [3.708, 2.292, 11.626], [5.637, 0.636, 17.969], [8.07, 2.958, 11.35], [3.124, 2.721, 13.701], [6.08, 8.319, 18.598], [5.812, 5.68, 11.701], [1.754, 0.287, 17.636], [4.972, 0.329, 15.986], [4.173, 2.525, 16.082], [7.112, 1.186, 15.666], [9.278, 6.023, 14.476], [1.039, 1.643, 13.931]]}, "notes_on_the_results": {"known_limit": "Where our DFT code holds a lanthanide's 4f shell in the core, it uses pslibrary's PAW files with an added f projector. That projector was set by agreement with VASP, so a repeat in VASP isn't wholly independent. "}, "run_times": ["melt and quench of 2 cells with the learned potential PET-MAD, 64 runs (164 atoms): 1,963 to 4,196 s each on 4 vCPUs (AMD EPYC, Intel Xeon).", "r²SCAN relaxation in VASP, 128 runs (164 atoms): 984 to 3,728 s each on 16 vCPUs (AMD EPYC, Intel Xeon).", "HSE06 single point in VASP, 4 runs (164 atoms): 1,331 to 1,927 s each on 16 vCPUs (AMD EPYC, Intel Xeon)."]}